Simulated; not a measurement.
{"formula": "Mn3N2", "space_group": "R-3c", "property": "band gap", "method": {"name": "HSE06, without phonons or spin–orbit coupling", "program": "dft", "known_error": "In our tests on 44 magnetic insulators of 3d metals, HSE06 missed the measured gap, mostly an edge of absorption, by 0.7 eV on average, and was usually too wide."}, "notes": ["Whether the gap is direct is judged in the zone of the magnetic cell, which is twice as large as the crystal's primitive cell and folds its bands.", "HSE06 can hold up moments and open a false gap in a compound that is really a metal, as many with one d electron or a mixed valence are.", "The remaining notes are on the crystal's structure and ground state.", "r²SCAN can give a metal moments that are too large, or that the real one lacks, and can choose the wrong order.", "r²SCAN's large moments on Mn made several metals' volumes over 5% too large in our tests."], "caution": "The crystal's structure or ground state is in some doubt; see the notes after the results.", "values": {"band_gap_eV": 0.13, "gap_type": "indirect", "least_direct_gap_eV": 0.3}, "structure": {"cell": {"a": 5.073, "c": 14.455}, "sites": [["Mn", "18e", 0.324, 0, 0.25], ["N", "12c", 0, 0, 0.1556]], "relaxed_in": "r²SCAN", "starting_structure": "a calculated one from the Alexandria database"}, "ground_state": {"method": "r²SCAN", "program": "dft", "energy_above_hull_meV_per_atom": 115, "band_gap_eV": 0.0, "magnetic_order": "antiferromagnetic"}, "notes_on_the_results": {"notes": ["The remaining notes are on the crystal's structure and ground state.", "The crystal lies 115 meV per atom above another structure of this formula, one from the Materials Project in space group I4/mmm.", "In its magnetic order, a distortion strains the crystal by up to 1.8% and shifts atoms by up to 0.05 Å, which is averaged out in the structure that is given."]}, "run_times": {"this_property": ["HSE06 single point with band energies, 6 runs (20 atoms, 72 k-points, spin-polarised): from 66 s (bands at 14 k-points) to 83 s (bands at 15 k-points) on 16 vCPUs (AMD EPYC), summing to 7.4 min.", "PBEsol+U single point, 2 runs (20 atoms, 12 k-points, spin-polarised): 7 to 9 s each on 4 vCPUs (AMD EPYC).", "PBEsol+U search for the lowest filling of the orbitals (20 atoms, 12 k-points, spin-polarised, light settings): 7 s on 4 vCPUs (AMD EPYC).", "Together these used 2.0 vCPU-hours."]}}